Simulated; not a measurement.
{"formula": "RbLaCdSe3", "space_group": "Cmcm", "property": "effective masses", "method": {"name": "r²SCAN+rVV10 without spin–orbit coupling or phonons, as the bare bands' conductivity masses, averaged over each edge's carriers at 300 K", "program": "The DFT code and BoltzTraP2 26.3.1", "known_error": "In our tests against HSE06 with spin–orbit coupling, r²SCAN's mean masses were 8% off for the electrons of 12 semiconductors and 13% off for the holes of nine, which were mostly too light."}, "notes": ["A carrier's mass is the harmonic mean over directions.", "The distance to the next band is the least at one k-point, among the states within 0.1 eV of the edge.", "The remaining notes are on the crystal's structure and ground state.", "The gap in r²SCAN+rVV10 is typically 20 to 30% too narrow, by our tests."], "values": {"electron_mass_mₑ": 0.29, "electron_masses_by_direction_mₑ": {"along a": 0.24, "along c": 0.28, "along b": 0.4}, "electron_density_of_states_mass_mₑ": 0.29, "effective_density_of_conduction_states_at_300_K_per_cm3": 3.9e+18, "conduction_bottom_at": "Γ", "distance_to_the_next_conduction_band_eV": 0.54, "hole_mass_mₑ": 2.0, "hole_masses_by_direction_mₑ": {"along a": 1.4, "along b": 1.5, "along c": 7.2}, "hole_density_of_states_mass_mₑ": 3.6, "effective_density_of_valence_states_at_300_K_per_cm3": 1.7e+20, "valence_top_at": "Γ", "distance_to_the_next_valence_band_eV": 0.0}, "structure": {"cell": {"a": 4.414, "b": 14.943, "c": 11.518}, "sites": [["Rb", "4c", 0, 0.2546, 0.25], ["La", "4a", 0, 0, 0], ["Cd", "4c", 0, 0.5381, 0.25], ["Se", "4c", 0, 0.9323, 0.25], ["Se", "8f", 0, 0.3694, 0.5583]], "relaxed_in": "r²SCAN+rVV10", "starting_structure": "a calculated one from the Alexandria database"}, "ground_state": {"method": "r²SCAN+rVV10", "program": "dft", "energy_above_hull_meV_per_atom": 11, "magnetic_order": "none"}, "run_times": {"this_property": ["r²SCAN+rVV10 single point with band energies, 5 runs (12 atoms, 24 k-points): from 6 s (bands at 40 k-points) to 37 s (bands at 320 k-points) on 16 vCPUs, summing to 98 s.", "r²SCAN+rVV10 single point with band energies (12 atoms, 24 k-points, bands at 19 k-points): 29 s on 4 vCPUs (Intel Xeon).", "BoltzTraP2, band interpolation and Boltzmann transport (12 atoms, 7 bands, 367 irreducible k-points): 20 s on 4 vCPUs (AMD EPYC).", "Together these used 29 vCPU-minutes."]}}